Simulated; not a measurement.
{"formula": "La5CoIn", "space_group": "P4/mmm", "property": "altermagnetism and spin splitting", "method": {"name": "r²SCAN", "program": "dft", "known_error": "Its classing of a given order agreed with a second analysis for all 137 antiferromagnets in our tests, so it is as sure as the calculated order and structure."}, "notes": ["In the calculated order, spins are opposed in all of the Co–Co pairs at 5.08 Å and in none at 7.19 Å. The real crystal's pattern can be another.", "The remaining notes are on the crystal's structure and ground state.", "r²SCAN puts the magnetic metals Cr, Fe and Co too low in energy beside many of their compounds, so one that has been made can seem unstable, most of all where that element is among its competing phases.", "r²SCAN can give a metal moments that are too large, or that the real one lacks, and can choose the wrong order."], "values": {"is_altermagnet": false, "largest_spin_moment_within_a_sphere_μB": 1.27}, "structure": {"cell": {"a": 5.083, "c": 8.247}, "sites": [["La", "1a", 0, 0, 0], ["La", "4i", 0, 0.5, 0.307], ["Co", "1b", 0, 0, 0.5], ["In", "1c", 0.5, 0.5, 0]], "relaxed_in": "r²SCAN", "starting_structure": "a calculated one from the Alexandria database"}, "ground_state": {"method": "r²SCAN", "program": "dft", "energy_above_hull_meV_per_atom": 64, "magnetic_order": "antiferromagnetic"}, "notes_on_the_results": {"notes": ["It isn't an altermagnet, since a translation takes one spin's atoms to the other's, which makes the two spins' bands the same at every k-point. None of the orders that were searched is one."]}}